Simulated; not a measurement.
{"formula": "Ca5Ga2As6", "space_group": "Pbam", "property": "infrared spectrum", "method": {"name": "r²SCAN, from the harmonic vibrations at Γ and the Born charges", "program": "dft", "known_error": "In our tests of r²SCAN on 200 measured infrared and Raman lines of 41 crystals, half of the frequencies were within 1.6% and nine in ten within 7%, soft ones worst, but no intensity was compared with a measurement."}, "notes": ["By symmetry, the optical modes are 12Ag + 12B1g + 6B2g + 6B3g, seen in Raman spectra alone; 6B1u + 13B2u + 13B3u, seen in infrared spectra alone; and 7Au, seen in neither.", "Only a few kinds of bond are examined in naming a mode's motion, so it may also stretch others.", "The lines are at their harmonic, transverse frequencies. Stability away from Γ wasn't calculated. Intensities are areas, averaged over directions and for a mole of the formula as it's written. A relative one has the largest as 100, and is null where symmetry forbids the line. Brackets give the direction of the field that is absorbed. Only the main shares of the kinetic energy are given."], "caution": "The crystal's structure or ground state is in some doubt; see the notes after the results.", "structure": {"cell": {"a": 11.38, "b": 13.171, "c": 4.144}, "sites": [["Ca", "2a", 0, 0, 0], ["Ca", "4g", 0.0888, 0.2518, 0], ["Ca", "4g", 0.175, 0.5145, 0], ["Ga", "4h", 0.1723, 0.7121, 0.5], ["As", "4g", 0.1613, 0.8185, 0], ["As", "4h", 0.019, 0.407, 0.5], ["As", "4h", 0.1561, 0.0976, 0.5]], "relaxed_in": "r²SCAN", "starting_structure": "a measured one from the Crystallography Open Database"}, "values": {"infrared_active_lines": 32, "strongest_line_cm-1": 190, "its_intensity_km_per_mol": 1025, "total_intensity_km_per_mol": 4231, "highest_polar_longitudinal_frequency_cm-1": 269, "lines": [{"frequency_cm-1": 55, "symmetry": "B3g", "relative_intensity": null, "raman_active": true, "kinetic_energy": "As 66%, Ca 20%"}, {"frequency_cm-1": 58, "symmetry": "B2g", "relative_intensity": null, "raman_active": true, "kinetic_energy": "As 57%, Ga 29%"}, {"frequency_cm-1": 61, "symmetry": "Ag", "relative_intensity": null, "raman_active": true, "kinetic_energy": "As 45%, Ga 39%, Ca 16%"}, {"frequency_cm-1": 64, "symmetry": "Au", "relative_intensity": null, "raman_active": false, "kinetic_energy": "As 51%, Ga 34%"}, {"frequency_cm-1": 70, "symmetry": "B2u (∥ b)", "relative_intensity": 0, "raman_active": false, "kinetic_energy": "As 61%, Ca 24%"}, {"frequency_cm-1": 72, "symmetry": "B3u (∥ a)", "relative_intensity": 0, "raman_active": false, "kinetic_energy": "As 61%, Ga 25%"}, {"frequency_cm-1": 76, "symmetry": "B3g", "relative_intensity": null, "raman_active": true, "kinetic_energy": "As 67%, Ga 28%"}, {"frequency_cm-1": 77, "symmetry": "Au", "relative_intensity": null, "raman_active": false, "kinetic_energy": "As 73%, Ca 27%"}, {"frequency_cm-1": 77, "symmetry": "B2g", "relative_intensity": null, "raman_active": true, "kinetic_energy": "As 79%"}, {"frequency_cm-1": 78, "symmetry": "Ag", "relative_intensity": null, "raman_active": true, "kinetic_energy": "As 53%, Ga 28%, Ca 19%"}, {"frequency_cm-1": 82, "symmetry": "B1u (∥ c)", "relative_intensity": 0, "raman_active": false, "kinetic_energy": "As 65%, Ga 25%"}, {"frequency_cm-1": 86, "symmetry": "Au", "relative_intensity": null, "raman_active": false, "kinetic_energy": "As 55%, Ca 35%"}, {"frequency_cm-1": 87, "symmetry": "B3u (∥ a)", "relative_intensity": 0, "raman_active": false, "kinetic_energy": "As 70%, Ca 16%"}, {"frequency_cm-1": 91, "symmetry": "B1g", "relative_intensity": null, "raman_active": true, "kinetic_energy": "Ga 55%, As 43%"}, {"frequency_cm-1": 97, "symmetry": "B2u (∥ b)", "relative_intensity": 6, "raman_active": false, "kinetic_energy": "As 41%, Ga 32%, Ca 26%"}, {"frequency_cm-1": 97, "symmetry": "B1u (∥ c)", "relative_intensity": 0, "raman_active": false, "kinetic_energy": "Ca 51%, As 49%"}, {"frequency_cm-1": 98, "symmetry": "B1g", "relative_intensity": null, "raman_active": true, "kinetic_energy": "As 61%, Ga 36%"}, {"frequency_cm-1": 103, "symmetry": "B1g", "relative_intensity": null, "raman_active": true, "kinetic_energy": "As 72%, Ca 25%"}, {"frequency_cm-1": 105, "symmetry": "B2u (∥ b)", "relative_intensity": 0, "raman_active": false, "kinetic_energy": "As 60%, Ga 26%"}, {"frequency_cm-1": 107, "symmetry": "Ag", "relative_intensity": null, "raman_active": true, "kinetic_energy": "As 69%, Ca 20%"}, {"frequency_cm-1": 112, "symmetry": "B2g", "relative_intensity": null, "raman_active": true, "kinetic_energy": "As 66%, Ca 31%"}, {"frequency_cm-1": 116, "symmetry": "B3u (∥ a)", "relative_intensity": 2, "raman_active": false, "kinetic_energy": "As 56%, Ca 32%"}, {"frequency_cm-1": 118, "symmetry": "Ag", "relative_intensity": null, "raman_active": true, "kinetic_energy": "As 66%, Ca 21%"}, {"frequency_cm-1": 118, "symmetry": "B3u (∥ a)", "relative_intensity": 0, "raman_active": false, "kinetic_energy": "Ca 34%, As 34%, Ga 31%"}, {"frequency_cm-1": 122, "symmetry": "B2u (∥ b)", "relative_intensity": 18, "raman_active": false, "kinetic_energy": "As 58%, Ca 41%"}, {"frequency_cm-1": 123, "symmetry": "B1g", "relative_intensity": null, "raman_active": true, "kinetic_energy": "Ca 67%, As 23%"}, {"frequency_cm-1": 124, "symmetry": "B3g", "relative_intensity": null, "raman_active": true, "kinetic_energy": "As 86%"}, {"frequency_cm-1": 125, "symmetry": "B3u (∥ a)", "relative_intensity": 0, "raman_active": false, "kinetic_energy": "As 74%, Ca 24%"}, {"frequency_cm-1": 130, "symmetry": "Ag", "relative_intensity": null, "raman_active": true, "kinetic_energy": "Ca 67%, As 28%"}, {"frequency_cm-1": 130, "symmetry": "Au", "relative_intensity": null, "raman_active": false, "kinetic_energy": "Ca 93%"}, {"frequency_cm-1": 140, "symmetry": "B2u (∥ b)", "relative_intensity": 2, "raman_active": false, "kinetic_energy": "As 69%, Ca 24%"}, {"frequency_cm-1": 144, "symmetry": "B1g", "relative_intensity": null, "raman_active": true, "kinetic_energy": "As 87%"}, {"frequency_cm-1": 145, "symmetry": "B1u (∥ c)", "relative_intensity": 0, "raman_active": false, "kinetic_energy": "Ca 73%, As 27%"}, {"frequency_cm-1": 147, "symmetry": "B3u (∥ a)", "relative_intensity": 21, "raman_active": false, "kinetic_energy": "Ca 45%, As 35%, Ga 20%"}, {"frequency_cm-1": 152, "symmetry": "B1u (∥ c)", "relative_intensity": 0, "raman_active": false, "kinetic_energy": "Ca 79%, As 21%"}, {"frequency_cm-1": 152, "symmetry": "B3g", "relative_intensity": null, "raman_active": true, "kinetic_energy": "Ca 97%"}, {"frequency_cm-1": 153, "symmetry": "B2u (∥ b)", "relative_intensity": 29, "raman_active": false, "kinetic_energy": "As 69%, Ca 29%"}, {"frequency_cm-1": 154, "symmetry": "B3u (∥ a)", "relative_intensity": 5, "raman_active": false, "kinetic_energy": "Ca 55%, As 43%"}, {"frequency_cm-1": 160, "symmetry": "Ag", "relative_intensity": null, "raman_active": true, "kinetic_energy": "As 54%, Ga 26%, Ca 20%", "motion": "stretches Ga–As"}, {"frequency_cm-1": 162, "symmetry": "B2u (∥ b)", "relative_intensity": 0, "raman_active": false, "kinetic_energy": "Ca 45%, As 35%, Ga 20%"}, {"frequency_cm-1": 162, "symmetry": "B2g", "relative_intensity": null, "raman_active": true, "kinetic_energy": "Ca 84%, As 15%"}, {"frequency_cm-1": 170, "symmetry": "B1g", "relative_intensity": null, "raman_active": true, "kinetic_energy": "As 60%, Ca 24%, Ga 16%"}, {"frequency_cm-1": 172, "symmetry": "B2u (∥ b)", "relative_intensity": 9, "raman_active": false, "kinetic_energy": "Ca 72%"}, {"frequency_cm-1": 173, "symmetry": "Au", "relative_intensity": null, "raman_active": false, "kinetic_energy": "Ca 72%, As 27%"}, {"frequency_cm-1": 178, "symmetry": "B2g", "relative_intensity": null, "raman_active": true, "kinetic_energy": "Ca 58%, As 42%"}, {"frequency_cm-1": 179, "symmetry": "Ag", "relative_intensity": null, "raman_active": true, "kinetic_energy": "Ca 54%, As 45%"}, {"frequency_cm-1": 180, "symmetry": "B1g", "relative_intensity": null, "raman_active": true, "kinetic_energy": "Ca 64%, As 28%"}, {"frequency_cm-1": 180, "symmetry": "B3u (∥ a)", "relative_intensity": 36, "raman_active": false, "kinetic_energy": "Ca 53%, As 34%"}, {"frequency_cm-1": 182, "symmetry": "B2u (∥ b)", "relative_intensity": 48, "raman_active": false, "kinetic_energy": "Ca 74%, As 22%"}, {"frequency_cm-1": 183, "symmetry": "Au", "relative_intensity": null, "raman_active": false, "kinetic_energy": "Ca 56%, As 44%"}, {"frequency_cm-1": 183, "symmetry": "B3g", "relative_intensity": null, "raman_active": true, "kinetic_energy": "Ca 63%, As 37%"}, {"frequency_cm-1": 189, "symmetry": "Ag", "relative_intensity": null, "raman_active": true, "kinetic_energy": "As 57%, Ca 38%"}, {"frequency_cm-1": 190, "symmetry": "B1u (∥ c)", "relative_intensity": 100, "raman_active": false, "kinetic_energy": "Ca 61%, As 39%"}, {"frequency_cm-1": 193, "symmetry": "B3u (∥ a)", "relative_intensity": 53, "raman_active": false, "kinetic_energy": "Ca 73%, As 26%"}, {"frequency_cm-1": 196, "symmetry": "B1g", "relative_intensity": null, "raman_active": true, "kinetic_energy": "As 63%, Ca 27%"}, {"frequency_cm-1": 201, "symmetry": "B1g", "relative_intensity": null, "raman_active": true, "kinetic_energy": "Ca 81%"}, {"frequency_cm-1": 208, "symmetry": "B2u (∥ b)", "relative_intensity": 1, "raman_active": false, "kinetic_energy": "As 52%, Ca 36%"}, {"frequency_cm-1": 214, "symmetry": "B3g", "relative_intensity": null, "raman_active": true, "kinetic_energy": "Ga 57%, As 42%", "motion": "stretches Ga–As"}, {"frequency_cm-1": 215, "symmetry": "B1u (∥ c)", "relative_intensity": 28, "raman_active": false, "kinetic_energy": "Ga 57%, As 42%", "motion": "stretches Ga–As"}, {"frequency_cm-1": 215, "symmetry": "Au", "relative_intensity": null, "raman_active": false, "kinetic_energy": "Ga 55%, As 42%", "motion": "stretches Ga–As"}, {"frequency_cm-1": 215, "symmetry": "B3u (∥ a)", "relative_intensity": 0, "raman_active": false, "kinetic_energy": "Ca 59%, As 35%"}, {"frequency_cm-1": 217, "symmetry": "B2g", "relative_intensity": null, "raman_active": true, "kinetic_energy": "Ga 55%, As 41%", "motion": "stretches Ga–As"}, {"frequency_cm-1": 220, "symmetry": "Ag", "relative_intensity": null, "raman_active": true, "kinetic_energy": "As 41%, Ga 30%, Ca 28%"}, {"frequency_cm-1": 220, "symmetry": "Ag", "relative_intensity": null, "raman_active": true, "kinetic_energy": "Ca 55%, As 32%"}, {"frequency_cm-1": 223, "symmetry": "B3u (∥ a)", "relative_intensity": 16, "raman_active": false, "kinetic_energy": "Ca 73%, As 24%"}, {"frequency_cm-1": 223, "symmetry": "B2u (∥ b)", "relative_intensity": 10, "raman_active": false, "kinetic_energy": "Ca 66%, As 25%"}, {"frequency_cm-1": 237, "symmetry": "B3u (∥ a)", "relative_intensity": 16, "raman_active": false, "kinetic_energy": "Ga 48%, As 40%", "motion": "stretches Ga–As"}, {"frequency_cm-1": 238, "symmetry": "B1g", "relative_intensity": null, "raman_active": true, "kinetic_energy": "As 48%, Ca 45%"}, {"frequency_cm-1": 244, "symmetry": "B2u (∥ b)", "relative_intensity": 6, "raman_active": false, "kinetic_energy": "Ca 57%, As 25%, Ga 18%"}, {"frequency_cm-1": 246, "symmetry": "Ag", "relative_intensity": null, "raman_active": true, "kinetic_energy": "As 84%", "motion": "stretches As–As"}, {"frequency_cm-1": 247, "symmetry": "B1g", "relative_intensity": null, "raman_active": true, "kinetic_energy": "As 58%, Ca 34%"}, {"frequency_cm-1": 256, "symmetry": "Ag", "relative_intensity": null, "raman_active": true, "kinetic_energy": "Ca 55%, As 25%, Ga 20%"}, {"frequency_cm-1": 257, "symmetry": "B3u (∥ a)", "relative_intensity": 0, "raman_active": false, "kinetic_energy": "Ca 82%"}, {"frequency_cm-1": 267, "symmetry": "B2u (∥ b)", "relative_intensity": 4, "raman_active": false, "kinetic_energy": "Ca 66%, Ga 22%"}, {"frequency_cm-1": 272, "symmetry": "B1g", "relative_intensity": null, "raman_active": true, "kinetic_energy": "As 42%, Ga 35%, Ca 23%", "motion": "stretches Ga–As"}]}, "ground_state": {"method": "r²SCAN", "program": "dft", "energy_above_hull_meV_per_atom": 0, "magnetic_order": "none"}, "notes_on_the_results": {"notes": ["The Born charges, as means over directions and each element's atoms, are 2.35 for Ca, 2.09 for Ga and −2.65 for As. A line's dipole needn't follow from the mean Born charges, since their principal values run from 1.26 to 3.35 for Ca, from 1.64 to 2.44 for Ga and from −3.48 to −1.73 for As.", "The remaining notes are on the crystal's structure and ground state.", "In r²SCAN, a gap as narrow as this crystal's is often half the real one, or less."]}, "run_times": {"this_property": ["r²SCAN DFPT Γ-point phonons, permittivity and Born charges with their ground state (26 atoms, 72 k-points, further k-points of its own for the field's response): 5.8 min on 16 vCPUs (AMD EPYC)."]}}